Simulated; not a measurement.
{"formula": "Ba3CrO5", "space_group": "I4/mcm", "property": "band gap and magnetic moments under pressure", "method": {"name": "r²SCAN+U (U = 1 eV on Cr), from cells of slightly less and more volume with the shape and atoms relaxed, at 0 K", "program": "dft", "known_error": "In our tests of r²SCAN on nine mostly stiff crystals without moments, the gap's dE/d ln V was on average 1.0 eV from the measured one and its dE/dP 7 meV per GPa, though a soft crystal's error per GPa can be many times that, and those tests say nothing of a magnet's slopes."}, "notes": ["The remaining notes are on the crystal's structure and ground state.", "In our tests on oxides, the gap in r²SCAN with a U missed measured ones by 0.5 eV on average, and was about as often too wide as too narrow.", "r²SCAN+U can choose the wrong magnetic order, or give one to a crystal that really has none."], "caution": "Some of these results are doubtful; see the notes after them.", "values": {"gap_slope_with_pressure_meV_per_GPa": -6.4, "gap_slope_with_log_volume_eV": 0.5, "least_direct_gap_slope_with_log_volume_eV": 0.45, "log_moment_slope_with_log_volume": 0.07, "hydrostatic_bulk_modulus_GPa": 77.3}, "structure": {"cell": {"a": 7.285, "c": 11.723}, "sites": [["Ba", "4a", 0, 0, 0.25], ["Ba", "8h", 0.18, 0.68, 0], ["Cr", "4b", 0, 0.5, 0.25], ["O", "4c", 0, 0, 0], ["O", "16l", 0.1357, 0.6357, 0.3424]], "relaxed_in": "r²SCAN+U (U = 1 eV on Cr)", "starting_structure": "a calculated one from the Materials Project"}, "ground_state": {"method": "r²SCAN+U", "program": "dft", "energy_above_hull_meV_per_atom": 0, "band_gap_eV": 1.78, "magnetic_order": "antiferromagnetic"}, "notes_on_the_results": {"notes": ["With 2% less and more volume (steps of 0.02 in ln V), and the shape and atoms relaxed, in the same magnetic order, the pressure changes by +1.62 and −1.48 GPa, which is a bulk modulus of 77.3 GPa. Each 1% of volume changes a by 0.40% and c by 0.20%.", "The r²SCAN+U gap changes by −9 meV when squeezed and by +11 meV when stretched, so dE/d ln V is 0.50 eV and dE/dP is −6.4 meV per GPa.", "The least direct gap changes by −8 meV when squeezed and by +10 meV when stretched, so its dE/d ln V is 0.45 eV and its dE/dP is −5.9 meV per GPa.", "The integral of the spin density's size, which is 0.24 μB per atom, changes by −0.14% when squeezed and by +0.14% when stretched, so d ln m/d ln V is 0.07.", "A slope of under 1 eV in the volume is within the method's error, so even its sign is unsure."]}, "run_times": {"this_property": ["r²SCAN+U relaxation in a fixed cell, 5 runs (18 atoms, 5×5×5 k-mesh, spin-polarised): from 17 s (1 step) to 30 s (4 steps) on 16 vCPUs, summing to 2.1 min.", "r²SCAN+U single point with band energies, 3 runs (18 atoms, 5×5×5 k-mesh, bands at 34 k-points, spin-polarised): 23 to 27 s each on 16 vCPUs, summing to 74 s.", "Together these used 53 vCPU-minutes."]}}